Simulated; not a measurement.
{"formula": "MgFeSnO4", "space_group": "Imma", "property": "electric field gradients and quadrupole couplings", "method": {"name": "r²SCAN+U (U = 2.5 eV on Fe)", "program": "dft", "known_error": "In our tests on 74 crystals, none a known magnet or with a U, 83 quadrupole couplings lay typically 10% from the measured ones, but small ones can be far off, and in four salts with nearly degenerate d orbitals Fe's Mössbauer splittings were mostly 1.6 to 3 times too large."}, "notes": ["The gradients are for atoms at rest. Vzz is the tensor's principal value of largest size. A coupling is the size of eQVzz/h, for the isotope's tabulated quadrupole moment Q (Stone, IAEA, INDC(NDS)-0833, 2021). A site's number counts its element's sites in the structure's order.", "Spin–orbit coupling is left out, which can move the gradients at and beside Sn. In our tests it moved some heavy elements' by next to nothing, and Bi's in Bi₂Se₃ by over half.", "The gradients are those of the magnetic state, whose order, uneven filling of the orbitals or slight distortion can give a site a gradient or an asymmetry that the structure's symmetry forbids. Where it makes a site's atoms differ, the largest is given. An NQR line leaves out the hyperfine field of that order, which would split it.", "The remaining notes are on the crystal's structure and ground state.", "In our tests on oxides, the gap in r²SCAN with a U missed measured ones by 0.5 eV on average, and was about as often too wide as too narrow.", "r²SCAN+U can choose the wrong magnetic order, or give one to a crystal that really has none."], "caution": "The crystal's structure or ground state is in some doubt; see the notes after the results.", "values": {"sites": {"Mg": {"Vzz_1e21_V_per_m2": 0.39, "asymmetry": 0.49, "Vzz_axis": "along a", "isotope": "25Mg", "quadrupole_coupling_size_MHz": 1.86, "highest_NQR_line_MHz": 0.534}, "Fe": {"Vzz_1e21_V_per_m2": 18.4, "asymmetry": 0.46}, "Sn": {"Vzz_1e21_V_per_m2": -8.98, "asymmetry": 0.74}, "O1": {"Vzz_1e21_V_per_m2": 4.71, "asymmetry": 0.24, "isotope": "17O", "quadrupole_coupling_size_MHz": 2.91, "highest_NQR_line_MHz": 0.864}, "O2": {"Vzz_1e21_V_per_m2": -4.31, "asymmetry": 0.75, "isotope": "17O", "quadrupole_coupling_size_MHz": 2.67, "highest_NQR_line_MHz": 0.736}}}, "structure": {"cell": {"a": 6.016, "b": 6.254, "c": 8.827}, "sites": [["Mg", "4e", 0, 0.25, 0.6385], ["Fe", "4c", 0.25, 0.25, 0.25], ["Sn", "4a", 0, 0, 0], ["O", "8h", 0, 0.011, 0.2311], ["O", "8i", 0.2334, 0.25, 0.9997]], "relaxed_in": "r²SCAN+U (U = 2.5 eV on Fe)", "starting_structure": "a calculated one from the Alexandria database"}, "ground_state": {"method": "r²SCAN+U", "program": "dft", "energy_above_hull_meV_per_atom": 20, "magnetic_order": "antiferromagnetic"}, "notes_on_the_results": {"notes": ["The remaining notes are on the crystal's structure and ground state.", "The lowest calculated mixture of competing phases rests on the fitted energy of Fe, with which that metal's compounds are usually off by 0.1 eV for each of its atoms, and seldom by over 0.3. Alloys and other metal-rich compounds of Fe are left out in r²SCAN+U, and one of them might lower the mixture.", "The electrons with a U may settle in several states, and this is the lowest that a search found in this cell."]}, "run_times": {"this_property": ["r²SCAN+U single point with electric field gradients (28 atoms, 108 k-points, spin-polarised): 37 s on 16 vCPUs (AMD EPYC)."]}}